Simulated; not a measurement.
{"series": "on hydroxylated monoclinic HfO₂(-111), with 2.3 terminal OH and 2.3 bridging OH per nm²: Hf(NMe₂)₄ loses one NMe₂ after another, the first as it arrives from the gas", "what_changes": "the number of ligands already lost", "about": "These values are gathered from the members' own records, and the series may have further members that aren't given here. A pair of members is compared in the methods that have both. The methods disagree on it if two put it in opposite orders, each by more than any stated margin, and it's otherwise too close to tell if one is within that margin. Signs are counted likewise. A percentage is null where the mean size is within the margin. Agreement between methods doesn't show that they're right.", "quantities": [{"quantity": "the barrier from the lowest earlier minimum on the surface to the saddle, in eV", "methods_and_checks": ["Plane-wave PAW DFT on slabs in the DFT code, with no zero-point terms. A learned potential proposed the structures, r²SCAN+rVV10 converged them, and any other method is a single point on those. This sort of step missed our check against measurements. Against 4 measured apparent activation energies, of silanes with silica's OH and of water with Al–CH₃, with zero-point terms added, r²SCAN+rVV10 was off by 0.27 eV on average (31% of their mean size), and too low in 2. On the same structures the error was 0.26 eV (30%) in HSE06-D3(BJ), 0.28 eV (33%) in rev-vdW-DF2, 0.48 eV (56%) in RPBE. Of 5 differences over 0.3 eV between those cases, r²SCAN+rVV10 had the right sign in 3, and was off by 0.45 eV (55%) on average. One reference was measured in supercritical CO₂, and one is our slope through two measured rates. No barrier of a metal precursor, or on a nitride, was checked. As a rough test of energies, one molecule's ligand exchanges in r²SCAN+rVV10 released this share of a whole cycle's measured heat, which includes the film's condensation: 72% for Al₂O₃. RPBE has no dispersion term, so can put a state that dispersion binds, as it does a large adsorbed molecule, far too high. The methods' agreement is therefore also counted without it."], "members": [{"member": "0", "note": "Its own record lists a doubt. DFT also found a path with no barrier, whose end or products lie higher.", "r²SCAN+rVV10": 0.04, "HSE06-D3(BJ)": 0.06, "rev-vdW-DF2": 0.03, "RPBE": 0.05, "ωB97M-V": 0.12}, {"member": "1", "note": "Its own record lists a doubt. Its largest rise ends at a product far above its lowest.", "r²SCAN+rVV10": 1.36, "HSE06-D3(BJ)": 1.44, "rev-vdW-DF2": 1.24, "RPBE": 1.11, "ωB97M-V": 1.5}, {"member": "2", "note": "Its own record lists a doubt. Its largest rise ends at a product far above its lowest.", "r²SCAN+rVV10": 0.74, "HSE06-D3(BJ)": 0.74, "rev-vdW-DF2": 0.7, "RPBE": 0.82, "ωB97M-V": 0.9}], "agreement": {"margin": 0.03, "all methods but RPBE": {"on_each_member's_sign": {"agree": 2, "disagree": 0, "too_close_to_tell": 1}, "on_each_pair's_order": {"agree": 3, "disagree": 0}}, "all methods": {"on_each_member's_sign": {"agree": 2, "disagree": 0, "too_close_to_tell": 1}, "on_each_pair's_order": {"agree": 3, "disagree": 0}}, "HSE06-D3(BJ) against r²SCAN+rVV10": {"on_each_member's_sign": {"agree": 3, "disagree": 0}, "on_each_pair's_order": {"agree": 3, "disagree": 0}, "mean_difference": 0.0333, "mean_absolute_difference_as_percent_of_the_mean_size": 4.7, "mean_absolute_difference_in_changes_between_members_as_percent_of_their_mean_size": 6.1}, "rev-vdW-DF2 against r²SCAN+rVV10": {"on_each_member's_sign": {"agree": 2, "disagree": 0, "too_close_to_tell": 1}, "on_each_pair's_order": {"agree": 3, "disagree": 0}, "mean_difference": -0.0567, "mean_absolute_difference_as_percent_of_the_mean_size": 7.9, "mean_absolute_difference_in_changes_between_members_as_percent_of_their_mean_size": 8.3}, "ωB97M-V against r²SCAN+rVV10": {"on_each_member's_sign": {"agree": 3, "disagree": 0}, "on_each_pair's_order": {"agree": 3, "disagree": 0}, "mean_difference": 0.127, "mean_absolute_difference_as_percent_of_the_mean_size": 17.8, "mean_absolute_difference_in_changes_between_members_as_percent_of_their_mean_size": 6.1}, "RPBE against r²SCAN+rVV10": {"on_each_member's_sign": {"agree": 3, "disagree": 0}, "on_each_pair's_order": {"agree": 3, "disagree": 0}, "mean_difference": -0.0533, "mean_absolute_difference_as_percent_of_the_mean_size": 15.9, "mean_absolute_difference_in_changes_between_members_as_percent_of_their_mean_size": 25.0}}}, {"quantity": "the largest rise on the whole way from the reactants to the products, any desorption included, in eV", "methods_and_checks": ["Plane-wave PAW DFT on slabs in the DFT code, with no zero-point terms. A learned potential proposed the structures, r²SCAN+rVV10 converged them, and any other method is a single point on those. This sort of step missed our check against measurements. Against 4 measured apparent activation energies, of silanes with silica's OH and of water with Al–CH₃, with zero-point terms added, r²SCAN+rVV10 was off by 0.27 eV on average (31% of their mean size), and too low in 2. On the same structures the error was 0.26 eV (30%) in HSE06-D3(BJ), 0.28 eV (33%) in rev-vdW-DF2, 0.48 eV (56%) in RPBE. Of 5 differences over 0.3 eV between those cases, r²SCAN+rVV10 had the right sign in 3, and was off by 0.45 eV (55%) on average. One reference was measured in supercritical CO₂, and one is our slope through two measured rates. No barrier of a metal precursor, or on a nitride, was checked. As a rough test of energies, one molecule's ligand exchanges in r²SCAN+rVV10 released this share of a whole cycle's measured heat, which includes the film's condensation: 72% for Al₂O₃. RPBE has no dispersion term, so can put a state that dispersion binds, as it does a large adsorbed molecule, far too high. The methods' agreement is therefore also counted without it."], "members": [{"member": "0", "note": "Its own record lists a doubt. DFT also found a path with no barrier, whose end or products lie higher.", "r²SCAN+rVV10": 0.04, "HSE06-D3(BJ)": 0.06, "rev-vdW-DF2": 0.03, "RPBE": 0.97, "ωB97M-V": 0.12}, {"member": "1", "note": "Its own record lists a doubt. Its largest rise ends at a product far above its lowest.", "r²SCAN+rVV10": 1.82, "HSE06-D3(BJ)": 1.84, "rev-vdW-DF2": 1.58, "RPBE": 1.11, "ωB97M-V": 1.97}, {"member": "2", "note": "Its own record lists a doubt. Its largest rise ends at a product far above its lowest.", "r²SCAN+rVV10": 1.98, "HSE06-D3(BJ)": 1.99, "rev-vdW-DF2": 1.82, "RPBE": 1.29, "ωB97M-V": 2.09}], "agreement": {"margin": 0.03, "all methods but RPBE": {"on_each_member's_sign": {"agree": 2, "disagree": 0, "too_close_to_tell": 1}, "on_each_pair's_order": {"agree": 3, "disagree": 0}}, "all methods": {"on_each_member's_sign": {"agree": 2, "disagree": 0, "too_close_to_tell": 1}, "on_each_pair's_order": {"agree": 3, "disagree": 0}}, "HSE06-D3(BJ) against r²SCAN+rVV10": {"on_each_member's_sign": {"agree": 3, "disagree": 0}, "on_each_pair's_order": {"agree": 3, "disagree": 0}, "mean_difference": 0.0167, "mean_absolute_difference_as_percent_of_the_mean_size": 1.3, "mean_absolute_difference_in_changes_between_members_as_percent_of_their_mean_size": 0.5}, "rev-vdW-DF2 against r²SCAN+rVV10": {"on_each_member's_sign": {"agree": 2, "disagree": 0, "too_close_to_tell": 1}, "on_each_pair's_order": {"agree": 3, "disagree": 0}, "mean_difference": -0.137, "mean_absolute_difference_as_percent_of_the_mean_size": 10.7, "mean_absolute_difference_in_changes_between_members_as_percent_of_their_mean_size": 11.9}, "ωB97M-V against r²SCAN+rVV10": {"on_each_member's_sign": {"agree": 3, "disagree": 0}, "on_each_pair's_order": {"agree": 3, "disagree": 0}, "mean_difference": 0.113, "mean_absolute_difference_as_percent_of_the_mean_size": 8.9, "mean_absolute_difference_in_changes_between_members_as_percent_of_their_mean_size": 3.6}, "RPBE against r²SCAN+rVV10": {"on_each_member's_sign": {"agree": 3, "disagree": 0}, "on_each_pair's_order": {"agree": 3, "disagree": 0}, "mean_difference": -0.157, "mean_absolute_difference_as_percent_of_the_mean_size": 60.7, "mean_absolute_difference_in_changes_between_members_as_percent_of_their_mean_size": 84.5}}}, {"quantity": "the reaction energy, in eV", "methods_and_checks": ["Plane-wave PAW DFT on slabs in the DFT code, with no zero-point terms. A learned potential proposed the structures, r²SCAN+rVV10 converged them, and any other method is a single point on those. This sort of step missed our check against measurements. Against 4 measured apparent activation energies, of silanes with silica's OH and of water with Al–CH₃, with zero-point terms added, r²SCAN+rVV10 was off by 0.27 eV on average (31% of their mean size), and too low in 2. On the same structures the error was 0.26 eV (30%) in HSE06-D3(BJ), 0.28 eV (33%) in rev-vdW-DF2, 0.48 eV (56%) in RPBE. Of 5 differences over 0.3 eV between those cases, r²SCAN+rVV10 had the right sign in 3, and was off by 0.45 eV (55%) on average. One reference was measured in supercritical CO₂, and one is our slope through two measured rates. No barrier of a metal precursor, or on a nitride, was checked. As a rough test of energies, one molecule's ligand exchanges in r²SCAN+rVV10 released this share of a whole cycle's measured heat, which includes the film's condensation: 72% for Al₂O₃. RPBE has no dispersion term, so can put a state that dispersion binds, as it does a large adsorbed molecule, far too high. The methods' agreement is therefore also counted without it."], "members": [{"member": "0", "note": "Its own record lists a doubt.", "r²SCAN+rVV10": -3.52, "HSE06-D3(BJ)": -3.66, "rev-vdW-DF2": -2.95, "RPBE": -0.87, "ωB97M-V": -3.7}, {"member": "1", "note": "Its own record lists a doubt. Its largest rise ends at a product far above its lowest.", "r²SCAN+rVV10": 1.02, "HSE06-D3(BJ)": 1.11, "rev-vdW-DF2": 0.81, "RPBE": -0.5, "ωB97M-V": 1.0}, {"member": "2", "note": "Its own record lists a doubt. Its largest rise ends at a product far above its lowest.", "r²SCAN+rVV10": 1.1, "HSE06-D3(BJ)": 1.1, "rev-vdW-DF2": 0.88, "RPBE": -0.19, "ωB97M-V": 1.16}], "agreement": {"margin": 0.03, "all methods but RPBE": {"on_each_member's_sign": {"agree": 3, "disagree": 0}, "on_each_pair's_order": {"agree": 2, "disagree": 0, "too_close_to_tell": 1}}, "all methods": {"on_each_member's_sign": {"agree": 1, "disagree": 2}, "on_each_pair's_order": {"agree": 2, "disagree": 0, "too_close_to_tell": 1}}, "HSE06-D3(BJ) against r²SCAN+rVV10": {"on_each_member's_sign": {"agree": 3, "disagree": 0}, "on_each_pair's_order": {"agree": 2, "disagree": 0, "too_close_to_tell": 1}, "mean_difference": -0.0167, "mean_absolute_difference_as_percent_of_the_mean_size": 4.1, "mean_absolute_difference_in_changes_between_members_as_percent_of_their_mean_size": 5.0}, "rev-vdW-DF2 against r²SCAN+rVV10": {"on_each_member's_sign": {"agree": 3, "disagree": 0}, "on_each_pair's_order": {"agree": 3, "disagree": 0}, "mean_difference": 0.0467, "mean_absolute_difference_as_percent_of_the_mean_size": 17.7, "mean_absolute_difference_in_changes_between_members_as_percent_of_their_mean_size": 17.1}, "ωB97M-V against r²SCAN+rVV10": {"on_each_member's_sign": {"agree": 3, "disagree": 0}, "on_each_pair's_order": {"agree": 3, "disagree": 0}, "mean_difference": -0.0467, "mean_absolute_difference_as_percent_of_the_mean_size": 4.6, "mean_absolute_difference_in_changes_between_members_as_percent_of_their_mean_size": 5.2}, "RPBE against r²SCAN+rVV10": {"on_each_member's_sign": {"agree": 1, "disagree": 2}, "on_each_pair's_order": {"agree": 3, "disagree": 0}, "mean_difference": -0.0533, "mean_absolute_difference_as_percent_of_the_mean_size": 96.8, "mean_absolute_difference_in_changes_between_members_as_percent_of_their_mean_size": 90.3}}}]}